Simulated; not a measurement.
{"formula": "MnAlF5", "space_group": "C2/c", "property": "band gap", "method": {"name": "HSE06, without phonons or spin–orbit coupling", "program": "dft"}, "notes": ["Excitations within a partly filled d shell can absorb light far below this gap.", "Coordinates of k are in the reciprocal axes of the conventional cell.", "The remaining notes are on the crystal's structure and ground state.", "r²SCAN+U can choose the wrong magnetic order, or give one to a crystal that really has none."], "structure": {"cell": {"a": 8.4, "b": 6.174, "c": 7.171, "beta": 115.35}, "sites": [["Mn", "4e", 0, 0.4671, 0.25], ["Al", "4a", 0, 0, 0], ["F", "4e", 0, 0.0544, 0.25], ["F", "8f", 0.015, 0.2905, 0.9776], ["F", "8f", 0.2327, 0.0234, 0.6198]], "relaxed_in": "r²SCAN+U (U = 1.7 eV on Mn)", "starting_structure": "a calculated one from the Open Quantum Materials Database"}, "values": {"band_gap_eV": 6.17, "gap_type": "indirect", "valence_top_at": "zone-boundary point k = (0, 0, 0.5)", "conduction_bottom_at": "Γ", "least_direct_gap_eV": 6.2, "least_direct_gap_at": "Γ", "sizes_of_the_largest_moments_within_atomic_spheres_μB": {"Mn": 4.21}}, "measured": ["Measured on MnAlF5 (phase not stated): ordered moment 4.05 μB (for Mn, 1.2 K)."], "ground_state": {"method": "r²SCAN+U", "program": "dft", "energy_above_hull_meV_per_atom": 13, "band_gap_eV": 5.0, "magnetic_order": "antiferromagnetic"}, "notes_on_the_results": {"on_the_method": {"known_error": "We have no test on such salts of divalent manganese, and in our tests on ten ionic halides without moments, to which it gave 4 to 6 eV, HSE06 was 1.1 to 2.6 eV narrower than the measured band gap."}}, "run_times": {"this_property": ["HSE06 single point with band energies (14 atoms, 32 k-points, bands at 2 k-points, spin-polarised): 27 s on 16 vCPUs (AMD EPYC)."]}}